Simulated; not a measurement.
{"formula": "SrSbF7", "space_group": "P-1", "property": "relaxed structure and formation energy", "method": {"name": "r²SCAN", "program": "dft", "known_error": "On oxides and halides in our tests, it missed measured formation enthalpies by 0.07 eV per atom and volumes by 1% on average. Its competing phases and elements may have used any of our builds. Put on one zero, their energies agreed within 0.13 meV per atom in nine of ten, but about one magnetic run in fifty ended in another state."}, "notes": ["The values with spin–orbit coupling rest on a further run, with no atom moved. All the others leave it out.", "The hull is built from a list of measured and predicted phases of these elements, in the same method. Most of those were relaxed by a learned potential and then loosely by DFT, which in a few left the potential's cell as it was.", "A label such as F1 counts that element's sites, in the structure's order.", "The formation energy is relative to fcc Sr (ferromagnetic in r²SCAN, unlike the real metal; the moments lower that metal by about 8 meV per Sr atom), rhombohedral Sb and F₂ molecules.", "The gap of a halide in r²SCAN is typically 25 to 35% too narrow, by our tests."], "caution": "Some of these results are doubtful; see the notes after them.", "values": {"formation_energy_eV_per_atom": -3.12, "energy_above_hull_meV_per_atom": 0, "cohesive_energy_eV_per_atom": 4.29, "band_gap_eV": 4.87, "gap_is_direct": true, "least_direct_gap_eV": 4.87, "density_g_per_cm3": 4.24, "volume_Å3_per_atom": 14.9, "magnetic_order": "none", "formation_energy_with_spin_orbit_eV_per_atom": -3.115, "band_gap_with_spin_orbit_eV": 4.88, "least_direct_gap_with_spin_orbit_eV": 4.88, "dimensions_of_bonding": 3, "is_polar": false, "nearest_neighbours_Å": {"Sb–F": 1.87, "Sr–F": 2.42}, "neighbours": {"Sr": "8 F at 2.42 to 2.76 Å", "Sb": "6 F at 1.87 to 1.91 Å [SbF₆ octahedron]", "F1, F2, F5, F6 and F7": "1 Sb at 1.89 to 1.91 Å and 1 Sr at 2.54 to 2.76 Å", "F3": "1 Sb at 1.87 Å", "F4": "3 Sr (1 at 2.42, 1 at 2.45 and 1 at 2.47 Å)"}, "shortest_distances_of_other_pairs_Å": {"Sr–Sr": 3.88}, "lowest_mixture_of_other_formulas": [{"formula": "SrSb2F12", "space_group": "P-1", "share_of_atoms": 0.833, "formation_energy_eV_per_atom": -2.867, "structure_is_by_analogy": true}, {"formula": "SrF2", "space_group": "Fm-3m", "share_of_atoms": 0.167, "formation_energy_eV_per_atom": -4.24, "structure_is_from": "the Materials Project"}], "energy_above_that_mixture_meV_per_atom": -24}, "structure": {"cell": {"a": 4.716, "b": 7.368, "c": 8.068, "alpha": 104.03, "beta": 83.98, "gamma": 98.64}, "sites": [["Sr", "2i", 0.2423, 0.3234, 0.3459], ["Sb", "2i", 0.3296, 0.1828, 0.8203], ["F", "2i", 0.0947, -0.0506, 0.8206], ["F", "2i", 0.1923, 0.1822, 0.6064], ["F", "2i", 0.0365, 0.3173, 0.9388], ["F", "2i", 0.2547, 0.6005, 0.5808], ["F", "2i", 0.4266, 0.5914, 0.1969], ["F", "2i", 0.5377, 0.8074, 0.9631], ["F", "2i", 0.6191, 1.0373, 0.705]], "relaxed_in": "r²SCAN", "before_relaxation": {"source": "a guess, made by putting other elements into another crystal's structure, and relaxing or resizing it with learned potentials", "space_group": "P-1", "cell": {"a": 4.674, "b": 7.29, "c": 7.687, "alpha": 105.85, "beta": 100.48, "gamma": 90.91}, "sites": [["Sr", "2i", 0.1837, 0.3505, 0.3014], ["Sb", "2i", 0.3462, 0.1813, 0.7853], ["F", "2i", 0.0466, 0.036, 0.8369], ["F", "2i", 0.1145, 0.1847, 0.5567], ["F", "2i", 0.1899, 0.4097, 0.9078], ["F", "2i", 0.2821, 0.5713, 0.6054], ["F", "2i", 0.3495, 0.6794, 0.2664], ["F", "2i", 0.4321, 0.8028, 0.9762], ["F", "2i", 0.4976, 0.9482, 0.6748]]}}, "notes_on_the_results": {"notes": ["DFT reaches this structure both by itself and after a learned potential has taken the relaxation's first steps. No distortion of lower symmetry was looked for, except any that an order of spins or orbitals brings, so the crystal may be unstable against one.", "The crystal's relaxation moved far from the starting structure.", "Through its 8 F, Sr shares edges with 2 Sr, and corners with 2 Sr and 5 Sb. Through its 6 F, Sb shares corners with 5 Sr.", "No moments survive from a start with parallel spins.", "The band gap is direct, at Γ. The valence bands are as high at the zone-boundary point k = (0, 0, 0.5), to within 0.01 eV. Here k is in the reciprocal axes of the conventional cell."]}, "run_times": {"relaxation_and_ground_state": ["The learned potential PET-MAD, first guess at the structure, which DFT may not use (18 atoms): 15 s on 4 vCPUs (AMD EPYC).", "r²SCAN single point, 3 runs (18 atoms): from 6 s (36 k-points, spin-polarised) to 13 s (150 k-points) on 16 vCPUs (AMD EPYC), summing to 32 s.", "r²SCAN single point (18 atoms, 24 k-points): 8 s on 4 vCPUs (AMD EPYC).", "r²SCAN relaxation, 3 runs (18 atoms): from 6 s (36 k-points, 7 steps) to 16 s (32 k-points, 10 steps) on 16 vCPUs (AMD EPYC), summing to 29 s.", "r²SCAN single point with band energies, 2 runs (18 atoms, 36 k-points): 8 s (bands at 29 k-points) and 18 s (bands at 155 k-points) on 16 vCPUs (AMD EPYC).", "r²SCAN+SOC single point with band energies (18 atoms, 24 k-points, bands at 14 k-points): 18 s on 16 vCPUs (AMD EPYC).", "Together these used 30 vCPU-minutes."]}}